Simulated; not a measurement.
{"formula": "Ti2AgZn3", "space_group": "P4/mmm", "property": "plasma frequency and Fermi velocity", "method": {"name": "r²SCAN", "program": "The DFT code and BoltzTraP2 26.3.1", "known_error": "In our tests on 28 metals, its plasma frequencies missed the measured ones by 13% in the median and were mostly too high, most of all in the magnets Fe and FeSn, at 1.7 and 2.6 times the measured."}, "notes": ["BoltzTraP2 interpolated the bands from 540 irreducible k-points. The sums over the Fermi surface are at 300 K, without spin–orbit coupling. The plasma frequency is Drude's, unscreened. All electrons are taken to have one mean free path λ, which isn't calculated. Correlations that make electrons heavier are left out.", "These are the figures of the magnetic order that is given, and can change much with that order.", "The remaining notes are on the crystal's structure and ground state.", "r²SCAN can give a metal moments that are too large, or that the real one lacks, and can choose the wrong order."], "caution": "The crystal's structure or ground state is in some doubt; see the notes after the results.", "structure": {"cell": {"a": 2.823, "c": 11.633}, "sites": [["Ti", "2g", 0, 0, 0.3328], ["Ag", "1a", 0, 0, 0], ["Zn", "1d", 0.5, 0.5, 0.5], ["Zn", "2h", 0.5, 0.5, 0.1657]], "relaxed_in": "r²SCAN", "starting_structure": "a calculated one from the Alexandria database"}, "values": {"plasma_frequency_eV": 4.36, "rms_fermi_velocity_1e5_m_per_s": 5.05, "resistivity_times_mean_free_path_1e-16_ohm_m2": 13.9, "lowest_plasma_frequency_eV": 2.94, "highest_plasma_frequency_eV": 4.92, "resistivity_times_mean_free_path_along_best_axis_1e-16_ohm_m2": 11.2, "resistivity_times_mean_free_path_along_worst_axis_1e-16_ohm_m2": 26.3}, "ground_state": {"method": "r²SCAN", "program": "dft", "energy_above_hull_meV_per_atom": 42, "magnetic_order": "antiferromagnetic", "kind_of_order_is_decided_in_this_method": false}, "notes_on_the_results": {"notes": ["The plasma frequency is 4.92 eV in the ab plane and 2.94 along c, with a root mean square of 4.36. On their own k-mesh, these sums have 0.44 states per eV and atom at the Fermi level.", "The resistivity times λ is 11.2 × 10⁻¹⁶ Ω m² in the ab plane and 26.3 along c, with a harmonic mean of 13.9.", "The remaining notes are on the crystal's structure and ground state.", "The magnetic order is undecided, since the lowest states are too close to rank with confidence."]}, "run_times": {"this_property": ["r²SCAN single point with band energies (6 atoms, 972 k-points, bands at 90 k-points, spin-polarised): 39 s on 4 vCPUs (AMD EPYC).", "r²SCAN single point with band energies, 4 runs (6 atoms, 972 k-points, spin-polarised): from 18 s (bands at 225 k-points) to 27 s (bands at 320 k-points) on 16 vCPUs (AMD EPYC), summing to 94 s.", "BoltzTraP2, band interpolation and Boltzmann transport, 3 runs (6 atoms, 10 bands): from 7 s (90 irreducible k-points) to 11 s (540 irreducible k-points) on 4 vCPUs (AMD EPYC), summing to 26 s.", "Together these used 29 vCPU-minutes."]}}